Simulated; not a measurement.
{"formula": "BaZnGeO4", "space_group": "P6_3", "property": "band gap under pressure", "method": {"name": "r²SCAN, from cells of slightly less and more volume with the shape and atoms relaxed, at 0 K", "program": "dft", "known_error": "In our tests of r²SCAN on nine mostly stiff crystals without moments, the gap's dE/d ln V was on average 1.0 eV from the measured one and its dE/dP 7 meV per GPa, though a soft crystal's error per GPa can be many times that."}, "notes": ["The remaining notes are on the crystal's structure and ground state.", "The gap in r²SCAN is typically 20 to 30% too narrow, by our tests."], "caution": "Some of these results are doubtful; see the notes after them.", "values": {"gap_slope_with_pressure_meV_per_GPa": 38.3, "gap_slope_with_log_volume_eV": -2.94, "least_direct_gap_slope_with_log_volume_eV": null, "hydrostatic_bulk_modulus_GPa": 76.8}, "structure": {"cell": {"a": 9.326, "c": 8.85}, "sites": [["Ba", "2a", 0, 0, 0.0021], ["Ba", "2b", "1/3", "2/3", 0], ["Ba", "2b", "1/3", "2/3", 0.471], ["Zn", "6c", 0.0082, 0.3407, 0.1773], ["Ge", "6c", 0.0138, 0.3308, 0.7798], ["O", "6c", 0.0869, 0.3628, 0.9665], ["O", "6c", 0.1018, 0.5701, 0.2427], ["O", "6c", 0.1093, 0.8843, 0.2587], ["O", "6c", 0.1909, 0.4189, 0.6648]], "relaxed_in": "r²SCAN", "starting_structure": "a calculated one from the Alexandria database"}, "ground_state": {"method": "r²SCAN", "program": "dft", "energy_above_hull_meV_per_atom": 17, "band_gap_eV": 3.64, "magnetic_order": "none"}, "notes_on_the_results": {"notes": ["With 2% less and more volume (steps of 0.02 in ln V), and the shape and atoms relaxed, the pressure changes by +1.59 and −1.49 GPa, which is a bulk modulus of 76.8 GPa. Each 1% of volume changes a by 0.29% and c by 0.42%.", "The r²SCAN gap changes by +58 meV when squeezed and by −59 meV when stretched, so dE/d ln V is −2.94 eV and dE/dP is 38.3 meV per GPa.", "The least direct gap changes by +28 meV when squeezed and by −45 meV when stretched. Those make no single slope. The squeezed side alone gives a dE/d ln V of −1.42 eV and the stretched side −2.23, and neither counts as a result."]}, "run_times": {"this_property": ["r²SCAN relaxation in a fixed cell, 5 runs (42 atoms, 80 k-points): from 15 s (2 steps) to 90 s (5 steps) on 16 vCPUs, summing to 4.9 min.", "r²SCAN single point with band energies, 3 runs (42 atoms, 3×3×3 k-mesh, bands at 23 k-points): 12 to 25 s each on 16 vCPUs, summing to 50 s.", "Together these used 91 vCPU-minutes."]}}